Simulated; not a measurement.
{"material": "amorphous SiO₂/largely crystalline HfO₂ with an oxide layer of 50% Ag and 50% Dy", "family": "dipole layers between amorphous silica and largely crystalline hafnia", "design": {"dopant": "Ag", "codopant": "Dy", "share": 50}, "added_cations_1e14_per_cm2": {"Ag": 3.63, "Dy": 3.63}, "method": "Learned potentials made this structure. NEP89 quenched the two films, and PET-MAD relaxed them, and then, with every mass set to 25 u, melted the middle of the stack at 5000 K, held it at 3200 K for 4.5 ps, cooled it to 1400 K in 9 ps and then to 100 K, and relaxed it. r²SCAN in our DFT code at 500 eV (PAW, Γ point, dipole correction) then relaxed it for up to 12 steps, towards 0.12 eV/Å. Atoms tagged 0 stayed where the potentials put them, and those tagged 2 moved as one body. The undoped stacks' and crystalline oxides' values were calculated beforehand in our DFT code, with the same PAW files. A threshold shift is the vacuum step of a blank, which is the same stack with a layer of HfO₂, less this stack's. The learned potential is poor for open 4f shells, so it melted Y in place of Dy, and only the DFT relaxation tells the two apart. There Dy is trivalent, with its 4f electrons held in the core, so their levels are left out of the gap.", "check_against_measurements": "This method missed its check: for six elements, differences between mean shifts were 0.32 V off, where 0.25 was allowed and predicting no change gives 0.44. That supports a large change's direction, and not its size. The other quantities are unchecked. No measured shift was compared for Ag. Measured with Dy alone, in other stacks: about −0.25 V from a 1 nm cap, of which an unknown share reached the interface (Van Elshocht et al., Journal of Vacuum Science and Technology B 27, 209, 2009).", "limits": "There is no silicon channel, gate metal or fixed charge, and the layer was put at the interface by hand. The potentials have no explicit long-range electrostatics. PET-MAD's energies favour large dipoles more than r²SCAN's do, so it probably exaggerates differences between layers. The slab's free faces can set its gap. The melt's height is fixed by an assumed volume for each oxide, which the added thickness mostly repeats.", "note": "This is one small glass. Its step scatters from glass to glass by 0.6 to 1.2 V, depending on the layer, so only the mean of many is a prediction. A state's shares are as our DFT code divides it among the atoms, and another division would give other shares.", "caution": "Some of these results are doubtful; see the notes after them.", "zero_of_the_shifts": "The blank only adds HfO₂ to HfO₂, which should shift nothing, yet its vacuum step lies 0.26 ± 0.05 V from that of the stack with no layer, for an unknown cause. So the zero of these shifts is unsure by about that much, and those from the blank were mostly more negative than the measured ones.", "threshold_shift_of_all_cells_V": {"mean": -0.834, "standard_error": 0.084, "cells": 120, "mean_from_the_stack_with_no_layer": -0.566}, "r2SCAN": {"vacuum_step_hafnia_less_silica_eV": -2.111, "slab_gap_eV": 2.291, "highest_filled_state_shares": {"O": 0.33, "Si": 0.03, "Hf": 0.0, "Ag": 0.64, "Dy": 0.0}, "lowest_empty_state_shares": {"O": 0.41, "Si": 0.01, "Hf": 0.52, "Ag": 0.07, "Dy": 0.0}, "threshold_shift_V": 1.113, "largest_force_left_eV_per_angstrom": 0.505, "dopants": {"Ag": {"effective_coordination_number": 3.4, "oxygen_bond_angstrom": 2.339, "share_of_its_oxygens_on_Si": 0.89, "share_of_its_oxygens_on_Hf": 0.22}, "Dy": {"effective_coordination_number": 5.65, "oxygen_bond_angstrom": 2.293, "share_of_its_oxygens_on_Si": 0.38, "share_of_its_oxygens_on_Hf": 0.71}}, "Si_O_Si_bridges": 42, "oxygens_on_one_Si": 13, "O_O_bonds": 0}, "structure_from_the_learned_potentials": {"cell_angstrom": [10.5, 10.5, 29.0], "elements": "O O Si Si Si Si O Si O O O Si O O O O O O O O Si Si Si Si O O O O O O O Si O O O O O O Si O Si O O O Si Si Si Si O O Si Si Si O O O Si O O O O O O Si Si Si O O O O O O Hf O O O Hf O Hf O O Hf Hf O Hf O O O O Hf O Hf Hf O O O O O O O O O O O O O O O O Hf O O Hf Hf O Hf O O O O Hf Hf Hf O Hf Hf Hf Hf O O O O O O Hf O O O O Hf Hf O O Hf O Ag Dy Dy O Ag O O O Ag Ag Dy O O O Dy", "tags": "0100001111100111010100100100001000100110110110111110111110110001001100001121112222212221222111221122212121111112122221121212122112112221121121211111111111111111", "positions_angstrom": [[1.488, 1.186, 7.025], [3.774, 1.706, 9.606], [5.208, 3.607, 6.369], [2.001, 6.512, 8.59], [0.108, 1.765, 7.72], [2.524, 10.424, 6.799], [2.033, 2.89, 11.044], [8.334, 10.416, 14.896], [4.519, 2.663, 12.024], [7.817, 9.01, 15.51], [9.678, 0.454, 15.701], [10.142, 4.735, 8.02], [2.964, 9.984, 8.318], [8.377, 7.016, 10.041], [4.835, 10.068, 10.54], [2.232, 8.184, 16.836], [0.076, 7.246, 5.226], [8.694, 10.336, 13.259], [6.92, 10.474, 6.238], [5.779, 0.555, 12.748], [5.449, 0.636, 6.572], [6.545, 5.991, 6.511], [3.672, 2.912, 10.665], [3.738, 6.014, 6.234], [5.057, 3.62, 7.986], [6.76, 4.68, 10.236], [7.717, 6.801, 5.755], [5.443, 2.107, 5.892], [2.614, 6.814, 5.402], [1.752, 9.341, 5.867], [2.34, 7.129, 9.998], [5.653, 4.68, 9.049], [9.348, 0.839, 7.21], [1.266, 7.563, 7.594], [7.576, 0.828, 11.029], [9.539, 5.99, 7.199], [3.376, 6.123, 7.819], [6.892, 8.895, 10.992], [8.25, 5.357, 10.419], [9.103, 8.836, 6.34], [6.256, 10.37, 11.342], [0.328, 1.746, 9.3], [10.342, 3.314, 7.239], [6.91, 3.177, 13.09], [8.064, 4.335, 13.429], [9.23, 7.217, 6.155], [5.62, 2.187, 13.141], [0.834, 7.333, 16.742], [4.264, 4.362, 10.076], [9.177, 4.58, 9.327], [1.054, 1.551, 10.753], [4.172, 0.146, 9.197], [1.67, 6.78, 13.97], [8.616, 4.94, 11.954], [1.309, 8.221, 13.364], [3.244, 6.757, 14.396], [8.99, 0.321, 11.74], [7.96, 9.428, 8.435], [1.919, 0.238, 10.913], [9.351, 9.504, 10.74], [6.523, 4.466, 5.943], [3.907, 4.44, 5.806], [3.986, 0.092, 6.052], [8.139, 8.655, 9.952], [1.427, 7.761, 5.977], [8.323, 10.082, 7.008], [7.598, 5.602, 14.297], [1.34, 5.34, 13.291], [5.176, 6.732, 6.044], [1.083, 5.178, 8.63], [6.45, 5.825, 8.162], [5.37, 0.556, 8.191], [7.453, 1.907, 19.53], [2.042, 1.79, 15.05], [7.523, 4.286, 21.952], [0.603, 0.096, 18.267], [4.074, 6.6, 16.153], [10.039, 8.159, 17.153], [7.523, 8.067, 23.331], [0.528, 6.82, 21.75], [4.023, 4.292, 21.962], [5.774, 5.402, 22.235], [4.021, 8.07, 23.337], [9.292, 5.631, 20.138], [5.773, 0.158, 22.244], [0.523, 4.291, 21.961], [9.273, 1.521, 23.724], [5.739, 3.158, 19.905], [2.272, 1.526, 23.731], [4.023, 2.822, 23.355], [5.773, 1.523, 23.721], [0.439, 6.795, 19.74], [7.714, 6.89, 19.601], [2.797, 4.229, 16.006], [2.273, 9.218, 23.768], [2.273, 3.97, 23.774], [4.084, 3.221, 17.929], [0.467, 3.463, 16.961], [9.269, 3.966, 23.773], [0.526, 9.545, 21.951], [4.015, 1.573, 21.768], [9.244, 0.301, 20.145], [2.272, 6.776, 23.715], [5.561, 5.314, 16.294], [7.522, 1.568, 21.766], [2.031, 2.842, 19.368], [3.837, 0.673, 17.548], [7.514, 5.787, 17.974], [7.059, 3.042, 17.766], [5.83, 4.545, 18.197], [7.816, 0.574, 17.981], [4.011, 6.821, 21.751], [9.201, 9.616, 18.368], [0.525, 8.068, 23.336], [5.775, 9.214, 23.763], [2.273, 0.164, 22.249], [7.523, 9.541, 21.945], [5.73, 6.015, 19.928], [1.992, 8.16, 19.638], [4.021, 9.545, 21.952], [2.526, 9.692, 18.393], [0.523, 2.821, 23.356], [4.123, 1.876, 19.568], [9.274, 6.771, 23.703], [0.415, 1.619, 19.646], [9.273, 5.402, 22.235], [2.273, 5.408, 22.24], [3.783, 7.015, 19.682], [5.717, 0.575, 19.829], [5.776, 3.968, 23.774], [7.277, 1.085, 15.285], [2.517, 0.399, 20.068], [5.771, 6.774, 23.702], [0.525, 1.573, 21.769], [7.523, 2.819, 23.352], [2.197, 5.591, 20.123], [9.338, 2.684, 19.237], [9.272, 9.211, 23.761], [3.695, 5.851, 18.058], [2.026, 4.295, 17.943], [9.274, 0.158, 22.244], [4.334, 8.698, 18.741], [7.521, 6.815, 21.748], [3.625, 2.306, 16.016], [10.2, 1.411, 11.726], [2.92, 9.6, 12.555], [8.7, 2.369, 16.406], [0.918, 3.709, 14.759], [5.381, 8.031, 16.212], [1.08, 10.197, 14.625], [9.202, 3.55, 14.369], [7.372, 8.487, 18.402], [4.915, 2.273, 14.596], [2.464, 5.533, 11.457], [0.967, 8.628, 10.68], [5.939, 9.814, 17.449], [9.444, 8.152, 19.78], [0.73, 6.539, 15.349], [0.91, 6.096, 17.854], [7.351, 6.894, 15.962]]}, "structure_after_r2SCAN": {"cell_angstrom": [10.5, 10.5, 29.0], "elements": "O O Si Si Si Si O Si O O O Si O O O O O O O O Si Si Si Si O O O O O O O Si O O O O O O Si O Si O O O Si Si Si Si O O Si Si Si O O O Si O O O O O O Si Si Si O O O O O O Hf O O O Hf O Hf O O Hf Hf O Hf O O O O Hf O Hf Hf O O O O O O O O O O O O O O O O Hf O O Hf Hf O Hf O O O O Hf Hf Hf O Hf Hf Hf Hf O O O O O O Hf O O O O Hf Hf O O Hf O Ag Dy Dy O Ag O O O Ag Ag Dy O O O Dy", "tags": "0100001111100111010100100100001000100110110110111110111110110001001100001121112222212221222111221122212121111112122221121212122112112221121121211111111111111111", "positions_angstrom": [[1.488, 1.186, 7.025], [3.732, 1.668, 9.632], [5.208, 3.607, 6.369], [2.001, 6.512, 8.59], [0.108, 1.765, 7.72], [2.524, 10.424, 6.799], [2.033, 2.927, 11.078], [7.896, 10.772, 14.421], [4.518, 2.501, 12.054], [7.026, 9.59, 15.108], [9.066, 0.616, 15.522], [10.142, 4.735, 8.02], [2.964, 9.984, 8.318], [8.416, 7.066, 9.937], [4.821, 9.973, 10.492], [1.454, 8.458, 16.108], [0.076, 7.246, 5.226], [8.606, 10.402, 13.011], [6.92, 10.474, 6.238], [5.77, 0.46, 12.685], [5.449, 0.636, 6.572], [6.545, 5.991, 6.511], [3.683, 2.849, 10.737], [3.738, 6.014, 6.234], [5.057, 3.62, 7.986], [6.75, 4.761, 10.231], [7.717, 6.801, 5.755], [5.443, 2.107, 5.892], [2.614, 6.814, 5.402], [1.752, 9.341, 5.867], [2.371, 7.141, 9.985], [5.653, 4.68, 9.049], [9.348, 0.839, 7.21], [1.266, 7.563, 7.594], [7.47, 0.897, 10.85], [9.539, 5.99, 7.199], [3.376, 6.123, 7.819], [6.945, 8.902, 10.981], [8.247, 5.435, 10.305], [9.103, 8.836, 6.34], [6.235, 10.351, 11.268], [0.378, 1.742, 9.289], [10.342, 3.314, 7.239], [6.564, 3.563, 12.908], [7.732, 4.672, 13.169], [9.23, 7.217, 6.155], [5.726, 2.142, 13.236], [0.145, 7.493, 15.911], [4.306, 4.293, 10.112], [9.135, 4.56, 9.276], [1.048, 1.617, 10.77], [4.172, 0.146, 9.197], [1.145, 7.062, 13.156], [8.623, 5.051, 11.828], [0.654, 8.513, 12.805], [2.775, 7.119, 13.512], [8.924, 0.441, 11.506], [7.96, 9.428, 8.435], [1.828, 0.286, 11.083], [9.359, 9.635, 10.58], [6.523, 4.466, 5.943], [3.907, 4.44, 5.806], [3.986, 0.092, 6.052], [8.166, 8.689, 9.907], [1.427, 7.761, 5.977], [8.323, 10.082, 7.008], [7.211, 6.059, 13.764], [0.962, 5.672, 12.377], [5.176, 6.732, 6.044], [1.083, 5.178, 8.63], [6.45, 5.825, 8.162], [5.37, 0.556, 8.191], [6.852, 2.063, 18.786], [1.543, 2.112, 14.132], [6.923, 4.496, 21.161], [0.014, 0.185, 17.57], [3.54, 6.625, 15.306], [9.21, 8.217, 16.079], [6.924, 8.277, 22.54], [-0.071, 7.031, 20.959], [3.424, 4.502, 21.171], [5.174, 5.613, 21.444], [3.422, 8.28, 22.546], [8.71, 5.866, 19.373], [5.174, 0.369, 21.453], [-0.076, 4.501, 21.17], [8.673, 1.732, 22.933], [5.148, 3.334, 19.134], [1.673, 1.736, 22.94], [3.423, 3.032, 22.564], [5.174, 1.734, 22.93], [-0.146, 7.018, 18.944], [7.159, 7.156, 18.839], [2.352, 4.54, 15.222], [1.674, 9.429, 22.977], [1.674, 4.181, 22.983], [3.481, 3.482, 17.229], [0.184, 3.502, 16.328], [8.67, 4.177, 22.982], [-0.074, 9.755, 21.16], [3.416, 1.783, 20.977], [8.604, 0.53, 19.328], [1.672, 6.986, 22.924], [5.081, 5.483, 15.543], [6.922, 1.779, 20.975], [1.497, 3.049, 18.746], [3.16, 0.906, 16.884], [6.968, 6.03, 17.254], [6.601, 3.327, 17.076], [5.32, 4.744, 17.458], [7.041, 0.804, 17.231], [3.412, 7.031, 20.96], [8.534, 9.891, 17.316], [-0.074, 8.279, 22.545], [5.176, 9.424, 22.972], [1.674, 0.374, 21.458], [6.924, 9.751, 21.154], [5.153, 6.21, 19.161], [1.433, 8.341, 18.926], [3.422, 9.756, 21.16], [1.89, 9.847, 17.636], [-0.076, 3.032, 22.565], [3.496, 2.078, 18.838], [8.675, 6.982, 22.912], [-0.123, 1.756, 18.865], [8.674, 5.612, 21.444], [1.673, 5.619, 21.449], [3.224, 7.232, 18.897], [5.104, 0.757, 19.143], [5.177, 4.178, 22.983], [7.128, 1.712, 14.336], [1.878, 0.588, 19.324], [5.172, 6.984, 22.911], [-0.075, 1.784, 20.978], [6.924, 3.03, 22.561], [1.629, 5.767, 19.305], [8.811, 2.836, 18.354], [8.672, 9.422, 22.97], [3.124, 6.126, 17.251], [1.55, 4.535, 17.316], [8.675, 0.368, 21.453], [3.732, 8.919, 18.003], [6.922, 7.025, 20.956], [2.991, 2.498, 15.367], [10.088, 1.577, 11.632], [3.108, 9.393, 12.325], [8.497, 2.793, 16.026], [0.543, 4.116, 13.876], [4.731, 8.175, 15.493], [0.908, 10.495, 13.755], [8.851, 4.019, 14.207], [6.723, 8.699, 17.633], [4.69, 2.15, 14.539], [3.207, 5.699, 11.548], [1.001, 8.745, 10.389], [5.226, 10.016, 16.725], [8.932, 8.372, 18.755], [0.366, 6.601, 14.58], [0.263, 6.293, 17.07], [6.824, 7.297, 15.39]]}, "notes_on_the_results": {"known_limit": "Where our DFT code holds a lanthanide's 4f shell in the core, it uses pslibrary's PAW files with an added f projector. That projector was set by agreement with VASP, so a repeat in VASP isn't wholly independent. "}, "run_times": ["melt and quench of 2 cells with the learned potential PET-MAD, 64 runs (160 atoms): 2,062 to 4,887 s each on 4 vCPUs (AMD EPYC, Intel Xeon).", "r²SCAN relaxation in our DFT code, 120 runs (160 atoms): 135 to 909 s each on 16 vCPUs (AMD EPYC, Intel Xeon).", "HSE06 single point in our DFT code, 3 runs (160 atoms): 547 to 818 s each on 16 vCPUs (AMD EPYC)."]}